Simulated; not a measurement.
{"formula": "Mo5Ge3", "space_group": "I4/mcm", "property": "dilute substitutional solute", "of": {"solute": "P"}, "method": {"name": "r²SCAN supercell, relaxed in a fixed cell and corrected for its strain", "program": "dft", "known_error": "In pure non-magnetic metals, plain r²SCAN missed 22 measured heats of solution by 0.13 eV on average and up to 0.5, 32 changes of volume by 0.6 Å³ and up to 3.8, with transition metals' the worst, and 18 bindings with a vacancy by 0.07 eV and up to 0.2, and all three heats at saturation were 0.3 to 0.7 eV too high; no compound was checked."}, "notes": ["One atom of P took the place of one of Ge or Mo in a supercell of 48 atoms that repeats every 9.8 Å, and the atoms were relaxed in the fixed cell. Each of four unlike sites was calculated.", "An element's sites are numbered in the order in which the structure lists them."], "values": {"replaces": "Ge", "site": ["Ge", "8h", 0.1678, 0.6678, 0], "heat_of_solution_from_its_element_eV": -0.67, "chemical_potential_of_the_replaced_atom_for_that_heat_from_its_element_eV": -0.14, "heat_of_solution_at_saturation_eV": 0.58, "change_of_volume_Å3_per_solute_atom": -3.2}, "structure": {"cell": {"a": 9.847, "c": 4.958}, "sites": [["Mo", "4b", 0, 0.5, 0.25], ["Mo", "16k", 0.0775, 0.23, 0], ["Ge", "4a", 0, 0, 0.25], ["Ge", "8h", 0.1678, 0.6678, 0]], "relaxed_in": "r²SCAN", "starting_structure": "a calculated one from the Materials Project"}, "ground_state": {"method": "r²SCAN", "program": "dft", "energy_above_hull_meV_per_atom": 47, "magnetic_order": "none"}, "notes_on_the_results": {"notes": ["Its heat of solution on Ge2 is −0.67 eV, counted from black P (space group Cmce; measured enthalpies usually start from red P or else from white P, which lies higher), so dissolving it gives off heat. By these energies the host lies above a mixture of other phases, and so can't grow in equilibrium. The conditions that those would set stand in for its growth, with a chemical potential, counted from the element at 0 K, of −0.14 eV for Ge. The heat would be −0.45 eV on Ge1, 0.58 eV on Mo1 and 0.84 eV on Mo2. At saturation the heat on Ge2 is 0.58 eV, with chemical potentials, counted from the elements at 0 K, of −1.26 eV for P and −0.14 eV for Ge, in equilibrium with solid MoGe₂ from the Materials Project, solid Mo₃Ge from the Materials Project and solid MoP from the Materials Project. The higher the heat at saturation, the less dissolves. The host lies 47 meV per atom above its competing phases of other formulas, and is taken as level with them for the chemical potentials, which is a convention: setting them by the host and some of those phases could move a heat by many times that much.", "With the P on Ge2, relaxing moves the nearest atoms: 10 Mo by up to 0.11 Å inwards. The P ends 0.05 Å off the site, and as nearest neighbours has 10 Mo at 2.52 to 2.82 Å. By the cell's stress and the host's bulk modulus, each atom of P would shrink the crystal by 3.2 Å³, or 22% of a mean atom's volume. This state has no moments, and no run started with one on the solute.", "On Ge1 the P would change the volume by −3.9 Å³, and has 2 Ge at 2.48 Å and 8 Mo at 2.64 Å. On Mo1 it would change the volume by +0.3 Å³, ends 0.82 Å off the site, and has 6 Mo at 2.42 to 2.74 Å and 3 Ge at 2.46 to 2.73 Å. On Mo2 it would change the volume by +2.1 Å³, ends 0.59 Å off the site, and has 5 Mo at 2.42 to 2.61 Å and 4 Ge at 2.46 to 2.89 Å.", "No site between the atoms was calculated. Each cell was relaxed again after the P had been pushed 0.3 Å off its place, so that no symmetry could hold it. That lowered the cell's energy by 0.68 eV for the lone P on Mo1, and the results above are for that form. A lower form may still have been missed. Zero-point motion and the entropy of vibrations are left out."]}, "run_times": {"this_property": ["Choice of a supercell: 2 s on 16 vCPUs (AMD EPYC).", "r²SCAN single point (16 atoms, 600 k-points): 4.1 min on 4 vCPUs (Intel Xeon 6975P-C).", "r²SCAN single point, 12 runs: from 37 s (48 atoms, 3×3×3 k-mesh, spin-polarised) to 3.6 min (48 atoms, 200 k-points) on 16 vCPUs (AMD EPYC), summing to 16 min.", "r²SCAN relaxation in a fixed cell, 13 runs (48 atoms, 3×3×3 k-mesh): from 18 s (3 steps) to 93 s (8 steps) on 16 vCPUs (AMD EPYC), summing to 10 min.", "Together these used 7.4 vCPU-hours.", "Its runs, timed or not, include those on the perfect crystal, but not any shared ones behind its elements' energies and its competing phases."]}}